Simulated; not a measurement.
{"material": "amorphous SiO₂/largely crystalline HfO₂ with an oxide layer of 75% Ga and 25% Ge", "family": "dipole layers between amorphous silica and largely crystalline hafnia", "design": {"dopant": "Ge", "codopant": "Ga", "share": 75}, "added_cations_1e14_per_cm2": {"Ga": 5.44, "Ge": 1.81}, "method": "Learned potentials made this structure. NEP89 quenched the two films, and PET-MAD relaxed them, and then, with every mass set to 25 u, melted the middle of the stack at 5000 K, held it at 3200 K for 4.5 ps, cooled it to 1400 K in 9 ps and then to 100 K, and relaxed it. r²SCAN at 500 eV (PAW, Γ point, dipole correction) then relaxed it for up to 12 steps, towards 0.12 eV/Å. Atoms tagged 0 stayed where the potentials put them, and those tagged 2 moved as one body. The undoped stacks' and crystalline oxides' values were calculated beforehand in the DFT code, with the same PAW files. A threshold shift is the vacuum step of a blank, which is the same stack with a layer of HfO₂, less this stack's.", "check_against_measurements": "This method missed its check: for six elements, differences between mean shifts were 0.32 V off, where 0.25 was allowed and predicting no change gives 0.44. That supports a large change's direction, and not its size. The other quantities are unchecked. No measured shift was compared for Ga. No measured shift was compared for Ge.", "limits": "There is no silicon channel, gate metal or fixed charge, and the layer was put at the interface by hand. The potentials have no explicit long-range electrostatics. PET-MAD's energies favour large dipoles more than r²SCAN's do, so it probably exaggerates differences between layers. The slab's free faces can set its gap. The melt's height is fixed by an assumed volume for each oxide, which the added thickness mostly repeats.", "note": "This is one small glass. Its step scatters from glass to glass by 0.6 to 1.2 V, depending on the layer, so only the mean of many is a prediction. A state's shares are as the DFT code divides it among the atoms, and another division would give other shares.", "zero_of_the_shifts": "The blank only adds HfO₂ to HfO₂, which should shift nothing, yet its vacuum step lies 0.26 ± 0.05 V from that of the stack with no layer, for an unknown cause. So the zero of these shifts is unsure by about that much, and those from the blank were mostly more negative than the measured ones.", "threshold_shift_of_all_cells_V": {"mean": 0.175, "standard_error": 0.072, "cells": 128, "mean_from_the_stack_with_no_layer": 0.44}, "r2SCAN": {"vacuum_step_hafnia_less_silica_eV": -1.681, "slab_gap_eV": 3.788, "highest_filled_state_shares": {"Si": 0.01, "O": 0.95, "Hf": 0.03, "Ga": 0.02, "Ge": 0.0}, "lowest_empty_state_shares": {"Si": 0.03, "O": 0.55, "Hf": 0.03, "Ga": 0.32, "Ge": 0.06}, "threshold_shift_V": 0.076, "largest_force_left_eV_per_angstrom": 0.388, "dopants": {"Ga": {"effective_coordination_number": 3.65, "oxygen_bond_angstrom": 1.847, "share_of_its_oxygens_on_Si": 0.39, "share_of_its_oxygens_on_Hf": 0.39}, "Ge": {"effective_coordination_number": 3.91, "oxygen_bond_angstrom": 1.76, "share_of_its_oxygens_on_Si": 0.14, "share_of_its_oxygens_on_Hf": 0.29}}, "Si_O_Si_bridges": 43, "oxygens_on_one_Si": 10, "O_O_bonds": 0}, "structure_from_the_learned_potentials": {"cell_angstrom": [10.5, 10.5, 29.0], "elements": "Si Si O O Si O O Si O Si Si Si O O O O Si Si O O O O Si O O O O O Si O Si O O O O O Si O Si O Si O O O O O O O O O Si O Si Si Si Si O Si O O O O O Si Si O O O O O O Si O Hf O Hf O O O O O O O O O Hf O Hf Hf O O O O O O Hf Hf O Hf Hf O O O O O O Hf Hf O Hf Hf Hf O O Hf O Hf O O Hf O Hf O O Hf Hf O Hf O O O O O O Hf O O O O Hf O Hf O O O O Ga O O O Ga O O O Ga Ga O Ga O O Ge O O Ge Ga", "tags": "011000010001101000101101010110100101011010111000000101110001111011010101222121111121211212211212111121122221112122212222222212112221112211221111111111111111111111111", "positions_angstrom": [[4.136, 7.156, 6.468], [7.044, 9.579, 12.353], [7.693, 2.144, 11.02], [8.192, 3.64, 8.786], [0.783, 10.255, 6.12], [3.46, 0.611, 9.152], [5.888, 6.121, 8.687], [3.919, 6.329, 11.746], [10.328, 5.417, 8.065], [1.398, 2.364, 6.614], [1.23, 7.497, 6.039], [6.278, 6.922, 13.749], [7.83, 8.618, 11.262], [1.045, 3.868, 6.19], [2.691, 2.808, 10.278], [9.166, 0.664, 8.985], [3.33, 0.616, 7.545], [4.938, 7.411, 9.084], [7.717, 6.199, 13.283], [4.761, 0.127, 7.006], [8.075, 0.037, 13.16], [4.98, 6.327, 12.955], [5.347, 4.935, 7.665], [2.495, 9.977, 14.566], [4.253, 4.158, 8.574], [6.338, 8.507, 13.349], [7.31, 9.97, 7.221], [1.039, 6.243, 10.159], [9.419, 8.587, 10.893], [4.71, 5.647, 6.349], [8.544, 3.336, 10.333], [0.608, 2.029, 7.995], [0.932, 1.259, 5.485], [1.152, 0.719, 10.107], [3.703, 7.352, 8.027], [3.983, 4.87, 11.1], [5.804, 9.42, 7.289], [5.206, 2.574, 10.665], [8.846, 5.141, 12.754], [8.168, 1.87, 6.84], [10.484, 1.516, 9.381], [9.794, 10.191, 6.716], [7.784, 1.04, 17.396], [6.024, 0.212, 11.722], [2.398, 6.61, 12.3], [0.265, 6.257, 5.596], [1.03, 7.616, 7.669], [5.348, 8.243, 6.221], [2.071, 10.156, 7.138], [5.714, 8.797, 8.793], [7.937, 3.423, 7.213], [10.059, 2.743, 10.362], [8.584, 0.428, 7.463], [2.636, 1.193, 10.435], [4.079, 3.621, 10.116], [0.865, 6.51, 11.765], [6.418, 3.913, 7.036], [10.377, 4.962, 6.503], [2.784, 7.264, 5.611], [4.39, 7.39, 10.604], [9.914, 10.09, 11.164], [8.394, 4.658, 11.26], [8.858, 3.9, 13.838], [0.256, 6.779, 8.834], [6.243, 1.85, 11.706], [10.456, 5.445, 12.619], [2.973, 2.084, 6.915], [9.637, 7.839, 9.448], [0.846, 8.879, 5.269], [10.185, 7.236, 16.358], [8.918, 4.305, 6.258], [8.787, 0.637, 16.16], [3.542, 0.29, 23.667], [10.162, 7.288, 22.203], [6.028, 2.039, 21.903], [5.887, 4.02, 17.829], [6.026, 5.538, 21.911], [2.156, 0.434, 19.715], [2.948, 2.316, 14.438], [7.38, 3.488, 19.237], [2.263, 2.307, 17.738], [2.115, 3.78, 19.882], [0.777, 9.037, 21.911], [5.045, 2.099, 18.101], [0.775, 5.539, 21.917], [0.711, 3.776, 18.432], [7.398, 7.294, 20.118], [2.249, 2.039, 23.295], [5.893, 0.261, 18.04], [8.791, 3.787, 23.672], [8.752, 2.044, 21.708], [0.488, 1.46, 13.495], [9.922, 0.218, 20.055], [3.504, 2.046, 21.711], [2.365, 9.678, 17.53], [10.162, 3.788, 22.2], [3.467, 2.141, 19.52], [9.837, 3.784, 20.125], [8.545, 1.886, 19.584], [8.613, 9.01, 19.655], [6.027, 9.038, 21.908], [9.903, 7.168, 19.941], [10.114, 9.066, 18.187], [3.503, 9.036, 21.715], [3.54, 3.788, 23.67], [8.749, 5.537, 21.715], [2.248, 5.537, 23.3], [3.309, 9.19, 19.567], [10.116, 2.069, 18.338], [8.499, 5.408, 19.614], [2.248, 9.037, 23.299], [0.718, 0.325, 18.228], [8.791, 0.291, 23.662], [8.789, 7.288, 23.673], [7.497, 9.037, 23.296], [9.876, 5.314, 18.156], [10.165, 0.289, 22.195], [6.35, 3.787, 23.721], [3.499, 5.537, 21.713], [7.499, 2.039, 23.292], [3.539, 7.287, 23.668], [4.915, 0.289, 22.197], [6.352, 0.29, 23.721], [1.099, 3.787, 23.727], [3.263, 5.601, 19.56], [7.497, 5.537, 23.298], [7.144, 5.677, 18.111], [0.54, 7.005, 18.151], [1.102, 0.289, 23.721], [1.099, 7.29, 23.731], [6.349, 7.289, 23.724], [3.97, 4.359, 16.135], [4.906, 8.964, 18.343], [4.824, 10.412, 16.284], [4.911, 3.788, 22.196], [8.751, 9.034, 21.713], [4.635, 3.959, 19.87], [4.61, 7.218, 20.143], [0.777, 2.04, 21.908], [4.912, 7.286, 22.197], [3.311, 7.689, 15.924], [6.061, 7.301, 18.664], [4.669, 0.387, 19.971], [8.327, 9.72, 15.549], [2.159, 7.523, 19.428], [2.928, 0.731, 11.985], [10.23, 2.832, 14.75], [10.416, 7.81, 11.936], [6.201, 2.528, 13.169], [7.347, 0.172, 19.682], [4.289, 6.168, 16.036], [8.663, 1.844, 15.05], [0.782, 3.602, 15.968], [6.686, 3.613, 16.123], [7.226, 2.998, 14.559], [2.623, 3.146, 16.032], [5.953, 6.642, 15.305], [8.91, 8.417, 16.6], [10.396, 0.56, 16.36], [1.904, 5.464, 17.99], [2.34, 0.941, 13.645], [4.665, 5.888, 17.956], [7.508, 8.59, 17.873], [3.386, 9.436, 16.054], [9.708, 0.443, 12.682]]}, "structure_after_r2SCAN": {"cell_angstrom": [10.5, 10.5, 29.0], "elements": "Si Si O O Si O O Si O Si Si Si O O O O Si Si O O O O Si O O O O O Si O Si O O O O O Si O Si O Si O O O O O O O O O Si O Si Si Si Si O Si O O O O O Si Si O O O O O O Si O Hf O Hf O O O O O O O O O Hf O Hf Hf O O O O O O Hf Hf O Hf Hf O O O O O O Hf Hf O Hf Hf Hf O O Hf O Hf O O Hf O Hf O O Hf Hf O Hf O O O O O O Hf O O O O Hf O Hf O O O O Ga O O O Ga O O O Ga Ga O Ga O O Ge O O Ge Ga", "tags": "011000010001101000101101010110100101011010111000000101110001111011010101222121111121211212211212111121122221112122212222222212112221112211221111111111111111111111111", "positions_angstrom": [[4.136, 7.156, 6.468], [6.98, 9.615, 12.166], [7.681, 2.157, 10.939], [8.192, 3.64, 8.786], [0.783, 10.255, 6.12], [3.46, 0.611, 9.152], [5.888, 6.121, 8.687], [3.958, 6.305, 11.738], [10.328, 5.417, 8.065], [1.398, 2.364, 6.614], [1.23, 7.497, 6.039], [6.401, 6.937, 13.624], [7.839, 8.65, 11.146], [1.045, 3.868, 6.19], [2.665, 2.792, 10.285], [9.166, 0.664, 8.985], [3.33, 0.616, 7.545], [4.938, 7.411, 9.084], [7.856, 6.238, 13.194], [4.761, 0.127, 7.006], [7.888, 0.206, 12.93], [5.062, 6.289, 12.924], [5.347, 4.935, 7.665], [2.578, 9.795, 14.313], [4.253, 4.158, 8.574], [6.368, 8.511, 13.208], [7.31, 9.97, 7.221], [1.107, 6.254, 10.125], [9.444, 8.528, 10.922], [4.71, 5.647, 6.349], [8.563, 3.338, 10.31], [0.608, 2.029, 7.995], [0.932, 1.259, 5.485], [1.12, 0.697, 10.098], [3.703, 7.352, 8.027], [3.98, 4.843, 11.104], [5.804, 9.42, 7.289], [5.207, 2.57, 10.545], [8.946, 5.138, 12.654], [8.168, 1.87, 6.84], [10.477, 1.526, 9.379], [9.794, 10.191, 6.716], [8.039, 0.707, 16.817], [5.93, 0.164, 11.448], [2.441, 6.604, 12.297], [0.265, 6.257, 5.596], [1.03, 7.616, 7.669], [5.348, 8.243, 6.221], [2.071, 10.156, 7.138], [5.714, 8.797, 8.793], [7.937, 3.423, 7.213], [10.078, 2.764, 10.347], [8.584, 0.428, 7.463], [2.611, 1.169, 10.393], [4.052, 3.607, 10.096], [0.921, 6.43, 11.738], [6.418, 3.913, 7.036], [10.377, 4.962, 6.503], [2.784, 7.264, 5.611], [4.411, 7.381, 10.609], [10.066, 9.933, 11.369], [8.43, 4.702, 11.177], [8.938, 3.849, 13.67], [0.256, 6.779, 8.834], [6.222, 1.792, 11.551], [10.595, 5.266, 12.55], [2.973, 2.084, 6.915], [9.665, 7.834, 9.454], [0.846, 8.879, 5.269], [10.67, 7.118, 15.86], [8.918, 4.305, 6.258], [9.212, 0.514, 15.739], [3.863, 0.184, 23.222], [10.483, 7.182, 21.758], [6.349, 1.932, 21.458], [6.15, 3.876, 17.488], [6.347, 5.431, 21.465], [2.472, 0.309, 19.361], [3.149, 2.148, 14.161], [7.669, 3.334, 18.846], [2.485, 2.136, 17.362], [2.418, 3.661, 19.448], [1.098, 8.93, 21.466], [5.278, 1.96, 17.668], [1.096, 5.433, 21.472], [0.974, 3.675, 18.011], [7.706, 7.218, 19.6], [2.57, 1.933, 22.85], [6.146, 0.152, 17.534], [9.112, 3.681, 23.227], [9.072, 1.937, 21.263], [0.632, 1.335, 13.296], [10.233, 0.09, 19.623], [3.825, 1.939, 21.266], [2.679, 9.554, 17.206], [10.483, 3.682, 21.755], [3.742, 2.004, 19.115], [10.146, 3.721, 19.691], [8.817, 1.758, 19.207], [8.936, 8.881, 19.174], [6.348, 8.931, 21.463], [10.227, 7.084, 19.495], [10.448, 8.968, 17.709], [3.824, 8.93, 21.27], [3.861, 3.682, 23.225], [9.07, 5.431, 21.27], [2.569, 5.431, 22.855], [3.66, 9.052, 19.142], [10.346, 1.974, 17.956], [8.818, 5.326, 19.17], [2.569, 8.93, 22.853], [1.044, 0.255, 17.878], [9.112, 0.184, 23.217], [9.11, 7.182, 23.228], [7.818, 8.93, 22.851], [10.179, 5.252, 17.709], [10.486, 0.182, 21.75], [6.67, 3.681, 23.276], [3.82, 5.431, 21.268], [7.82, 1.933, 22.847], [3.86, 7.181, 23.223], [5.236, 0.182, 21.752], [6.673, 0.184, 23.276], [1.42, 3.68, 23.282], [3.568, 5.492, 19.152], [7.818, 5.43, 22.853], [7.44, 5.501, 17.7], [0.91, 6.898, 17.694], [1.423, 0.183, 23.276], [1.42, 7.184, 23.286], [6.67, 7.182, 23.279], [4.222, 4.218, 15.754], [5.25, 8.851, 17.884], [5.048, 10.25, 15.818], [5.232, 3.682, 21.751], [9.072, 8.928, 21.268], [4.949, 3.822, 19.464], [4.961, 7.119, 19.681], [1.098, 1.934, 21.463], [5.233, 7.18, 21.752], [3.447, 7.528, 15.632], [6.393, 7.176, 18.112], [4.988, 0.252, 19.532], [9.127, 9.609, 14.865], [2.491, 7.386, 19.024], [3.032, 0.586, 11.838], [10.46, 2.841, 14.381], [10.295, 7.577, 11.957], [6.161, 2.43, 13.033], [7.663, 0.038, 19.17], [4.444, 6.024, 15.712], [8.969, 1.719, 14.662], [1.019, 3.547, 15.64], [6.968, 3.377, 15.841], [7.402, 2.774, 14.25], [2.855, 3.039, 15.688], [6.138, 6.674, 15.203], [9.375, 8.28, 16.1], [10.796, 0.566, 16.009], [2.222, 5.335, 17.567], [2.408, 0.794, 13.452], [4.941, 5.742, 17.577], [7.927, 8.391, 17.286], [3.598, 9.271, 15.684], [9.686, 0.157, 12.944]]}, "run_times": ["melt and quench of 2 cells with the learned potential PET-MAD, 64 runs (165 atoms): 2,608 to 5,691 s each on 4 vCPUs (AMD EPYC, Intel Xeon).", "r²SCAN relaxation, 128 runs (165 atoms): 103 to 816 s each on 16 vCPUs (AMD EPYC, Intel Xeon).", "HSE06 single point, 4 runs (165 atoms): 396 to 759 s each on 16 vCPUs (AMD EPYC)."]}